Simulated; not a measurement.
{"formula": "Gd3AlCrS7", "space_group": "P1", "property": "lattice thermal conductivity", "of": {"temperature_K": 300}, "method": {"name": "the phonons' Boltzmann equation with three-phonon, four-phonon and isotope scattering but none by spins, and wave-like tunnelling between branches, on forces from r²SCAN", "program": "The DFT code, phono3py 4.13 and FourPhonon 1.3, with our own scripts for the force constants", "known_error": "In our test of r²SCAN near 300 K on 44 crystals that are bonded in three dimensions, it lay typically 13% above single crystals' measured values and 50% above polycrystals', and one in ten was off by a factor of 2. None of those was a metal or a magnet, or held hydrogen."}, "notes": ["The crystal is taken as perfectly ordered, and any mixing of its elements on one kind of site, as in a solid solution, would usually lower the conductivity, and greatly if their masses differ widely.", "The conductivity is a mean over directions, for the perfect lattice as it is at 0 K, whether or not that survives to this temperature.", "The force constants were fitted to the forces in 296 randomly displaced supercells, with Born charges found by perturbation theory with PBEsol+U, on the crystal as relaxed in that, with a U of 2.8 eV on Cr.", "The forces are those of the ferrimagnetic state that was calculated, at 0 K. Heat that the spins carry is left out, and so is their scattering of phonons. That scattering would lower the lattice's part, above all where the spins are disordered. In our test at 300 K, MnF₂, MnO and MnTe, and NiO and Fe₂O₃ with a U, came out at 0.7 to 1.4 times their measured conductivities, but Cr₂O₃ at 3.4 times.", "The strongest bonds set the cubic forces' share, which says little of a loosely held atom.", "The carriers' medians are weighted by the heat that each mode carries, and that of the free path needn't be the product of the other two. These medians follow whichever modes still carry the heat, so more scattering can raise them.", "Branches are counted from the lowest at each wavevector.", "The phonons' mesh has 225 wavevectors, and a listed mode's share of the heat is that of all its equivalent wavevectors together. The modes nearest Γ also stand for the longer waves that the mesh misses, so their shares, and those of the lowest frequencies, depend on the mesh.", "Tunnelling between branches is in the conductivity, and is left out of the shares of the heat and of the medians.", "An element's sites are numbered in the order in which the structure lists them.", "The heat capacity and the diffusivity too are the vibrations' alone.", "Wavevectors q are in the reciprocal axes of the conventional cell.", "The remaining notes are on the crystal's structure and ground state.", "r²SCAN can choose the wrong magnetic order, or give one to a crystal that really has none.", "r²SCAN puts the magnetic metals Cr, Fe and Co too low in energy beside many of their compounds, so this crystal's energy above the hull may be too high."], "caution": "The crystal's structure or ground state is in some doubt; see the notes after the results.", "structure": {"cell": {"a": 6.152, "b": 9.715, "c": 9.724, "alpha": 119.65, "beta": 90.39, "gamma": 90.67}, "sites": [["Gd", "1a", 0, 0, 0], ["Gd", "1a", 0.0016, 0.3937, 0.9198], ["Gd", "1a", 0.0043, 0.467, 0.3915], ["Gd", "1a", 0.4991, 0.8487, 0.6201], ["Gd", "1a", 0.5025, 0.7726, 0.1497], ["Gd", "1a", 0.5049, 0.2437, 0.5439], ["Al", "1a", 0.4249, 0.2885, 0.1029], ["Al", "1a", 0.9251, 0.9563, 0.4381], ["Cr", "1a", 0.3257, 0.6232, 0.7759], ["Cr", "1a", 0.8252, 0.6262, 0.774], ["S", "1a", 0.06, 0.7206, 0.012], ["S", "1a", 0.0844, 0.7536, 0.6733], ["S", "1a", 0.102, 0.3841, 0.6348], ["S", "1a", 0.2696, 0.1433, 0.8634], ["S", "1a", 0.2734, 0.1956, 0.2507], ["S", "1a", 0.2749, 0.5281, 0.197], ["S", "1a", 0.2873, 0.9531, 0.4358], ["S", "1a", 0.5611, 0.8621, 0.9115], ["S", "1a", 0.5828, 0.4864, 0.8681], ["S", "1a", 0.602, 0.5213, 0.5353], ["S", "1a", 0.7698, 0.7171, 0.3478], ["S", "1a", 0.7734, 0.0522, 0.2929], ["S", "1a", 0.7751, 0.1006, 0.6777], ["S", "1a", 0.7872, 0.2871, 0.1024]], "relaxed_in": "r²SCAN", "starting_structure": "a calculated one from the Open Quantum Materials Database"}, "values": {"conductivity_W_per_m_K": 1.2, "conductivity_by_axis_W_per_m_K": {"a": 1.5, "b": 1.1, "c": 1.1}, "principal_conductivities_W_per_m_K": [1.0, 1.1, 1.5], "isotopically_pure_conductivity_W_per_m_K": 1.2, "conductivity_in_100_nm_grains_W_per_m_K": 0.91, "conductivity_by_axis_within_one_100_nm_grain_W_per_m_K": {"a": 1.1, "b": 0.81, "c": 0.82}, "frequency_below_which_heat_is_carried_in_100_nm_grains_cm-1": {"50%": 38, "90%": 97}, "percent_of_heat_by_the_lowest_three_branches_in_100_nm_grains": 75, "lattice_thermal_diffusivity_mm2_per_s": 0.68, "isochoric_heat_capacity_MJ_per_m3_K": 1.78, "heat_carriers": {"median_free_path_nm": 34, "median_speed_km_per_s": 2.4, "median_lifetime_ps": 13, "percent_of_heat_capacity_that_carries_half_the_heat": 0.33}, "frequency_below_which_heat_is_carried_cm-1": {"50%": 35, "90%": 75}, "percent_of_heat_by_frequency_cm-1": {"0 to 20": 4, "20 to 40": 62, "40 to 60": 19, "60 to 80": 6, "80 to 100": 2, "100 to 120": 2, "over 120": 5}, "percent_of_heat_by_branch": {"1": 25, "2": 28, "3": 30, "4": 2, "5": 2, "6": 1, "7 to 72": 12}, "modes_that_carry_the_most_heat": [{"branch": 3, "at": "q = (1/9, 0, 0)", "equivalent_wavevectors": 2, "frequency_cm-1": 27, "speed_km_per_s": 4.3, "lifetime_ps": 48, "percent_of_heat": 10.0}, {"branch": 3, "at": "q = (0, 1/5, 0)", "equivalent_wavevectors": 2, "frequency_cm-1": 35, "speed_km_per_s": 3.7, "lifetime_ps": 18, "percent_of_heat": 3.6}, {"branch": 3, "at": "q = (0, 0, 1/5)", "equivalent_wavevectors": 2, "frequency_cm-1": 35, "speed_km_per_s": 3.8, "lifetime_ps": 16, "percent_of_heat": 3.4}, {"branch": 3, "at": "q = (0, 1/5, −1/5)", "equivalent_wavevectors": 2, "frequency_cm-1": 35, "speed_km_per_s": 3.7, "lifetime_ps": 16, "percent_of_heat": 3.3}, {"branch": 2, "at": "q = (0, 0, 1/5)", "equivalent_wavevectors": 2, "frequency_cm-1": 21, "speed_km_per_s": 2.5, "lifetime_ps": 24, "percent_of_heat": 2.3}, {"branch": 2, "at": "q = (0, 1/5, −1/5)", "equivalent_wavevectors": 2, "frequency_cm-1": 22, "speed_km_per_s": 2.6, "lifetime_ps": 23, "percent_of_heat": 2.3}, {"branch": 2, "at": "q = (1/9, 0, 0)", "equivalent_wavevectors": 2, "frequency_cm-1": 17, "speed_km_per_s": 2.7, "lifetime_ps": 28, "percent_of_heat": 2.2}, {"branch": 2, "at": "q = (0, 1/5, 0)", "equivalent_wavevectors": 2, "frequency_cm-1": 22, "speed_km_per_s": 2.6, "lifetime_ps": 21, "percent_of_heat": 2.1}], "heat_capacity_weighted_anharmonic_linewidth_percent_of_frequency": 3.1, "cubic_forces_at_classical_thermal_displacements_percent_of_harmonic": 18, "four_phonon_percent_of_heat_carrying_phonons_scattering": 5, "tunnelling_percent_of_conductivity": 20}, "ground_state": {"method": "r²SCAN", "program": "dft", "energy_above_hull_meV_per_atom": 4, "magnetic_order": "ferrimagnetic", "kind_of_order_is_decided_in_this_method": false}, "notes_on_the_results": {"notes": ["The direction of the lowest principal value lies 25° from b.", "The conductivity would be 4% higher without four-phonon scattering, and unchanged in the relaxation-time approximation.", "Our own correction for the longest sound waves, which phono3py's mesh samples poorly, gives 17% of the conductivity.", "The grains' walls are taken to scatter every phonon. The conductivity in grains includes 0.24 W/(m K) of tunnelling, which was calculated again with the walls' scattering added to the modes' widths. The values by axis within one grain include tunnelling.", "Tunnelling isn't calculated again for the mean values without four-phonon scattering and with one isotope of each element, but is held at 0.24 W/(m K).", "By the fitted force constants, the lowest optical mode at Γ is 49 cm⁻¹, with 88% of its kinetic energy on Gd (16% on Gd4 and 16% on Gd1) and 12% on S; and the lowest mode of the waves that double the cell, at q = (0, 1/2, 1/2), is 42 cm⁻¹, with 78% of its kinetic energy on Gd (27% on Gd3 and 19% on Gd1) and 19% on S. A mode can be low because its atoms are heavy, so these shares needn't show which atom is held most loosely.", "A separate calculation of its harmonic spectrum, by frozen waves, found no imaginary mode at its own wavevectors.", "The remaining notes are on the crystal's structure and ground state.", "The crystal's relaxation began in space group P6_3 with 24 atoms in the primitive cell, and didn't keep that symmetry.", "The magnetic order is undecided, since the runs disagree on how the lowest states rank.", "Against the structure on which the magnetic orders were first compared, the lowest one's relaxation strains the crystal by up to 1.2% and shifts atoms by up to 0.14 Å.", "Without a U, the gap in r²SCAN of a compound with moments on an open d shell can be several times too narrow."]}, "run_times": {"this_property": ["Drawing of randomly displaced supercells: 5 s on 4 vCPUs (AMD EPYC).", "r²SCAN single point, 300 runs (spin-polarised): from 24 s (72 atoms, 3 k-points) to 4.8 min (120 atoms, 12 k-points) on 16 vCPUs, summing to 5.6 h.", "PBEsol+U single point, 4 runs (24 atoms, spin-polarised): from 19 s (24 k-points) to 70 s (96 k-points) on 16 vCPUs (AMD EPYC), summing to 2.9 min.", "PBEsol+U single point, 2 runs (24 atoms, 12 k-points, spin-polarised, light settings): 25 to 26 s each on 4 vCPUs (AMD EPYC).", "PBEsol+U search for the lowest filling of the orbitals, 2 runs (24 atoms, 8 k-points, spin-polarised, light settings): 44 s to 2.2 min each on 4 vCPUs (AMD EPYC).", "PBEsol+U relaxation (24 atoms, 45 k-points, spin-polarised, 7 steps): 1.9 min on 16 vCPUs (AMD EPYC).", "PBEsol+U single point with band energies, 3 runs (24 atoms, 96 k-points, spin-polarised): from 74 s (bands at 30 k-points) to 2.2 min (bands at 187 k-points) on 16 vCPUs (AMD EPYC), summing to 5.0 min.", "PBEsol+U DFPT permittivity and Born charges with their ground state (24 atoms, 96 k-points, further k-points of its own for the field's response, spin-polarised): 7.7 min on 16 vCPUs (AMD EPYC).", "phono3py and FourPhonon, phonon Boltzmann transport with three-phonon scattering and randomly sampled four-phonon processes, after a fit of force constants to given forces (24 atoms, 225 three-phonon q-points): 2.0 h on 16 vCPUs (AMD EPYC).", "Together these used 125 vCPU-hours."]}}